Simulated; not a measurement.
{"formula": "Y2MnRh3Ge4", "space_group": "P-4m2", "property": "altermagnetism and spin splitting", "method": {"name": "r²SCAN", "program": "dft", "known_error": "Its classing of a given order agreed with a second analysis for all 137 antiferromagnets in our tests, so it is as sure as the calculated order and structure."}, "notes": ["In the calculated order, spins are opposed in half of the Mn–Mn pairs at 4.14 Å and in all at 5.85 Å. The real crystal's pattern can be another.", "The remaining notes are on the crystal's structure and ground state.", "r²SCAN can give a metal moments that are too large, or that the real one lacks, and can choose the wrong order."], "structure": {"cell": {"a": 4.135, "c": 10.38}, "sites": [["Y", "2g", 0, 0.5, 0.2557], ["Mn", "1a", 0, 0, 0], ["Rh", "1b", 0.5, 0.5, 0], ["Rh", "2g", 0, 0.5, 0.6256], ["Ge", "1c", 0.5, 0.5, 0.5], ["Ge", "1d", 0, 0, 0.5], ["Ge", "2g", 0, 0.5, 0.8591]], "relaxed_in": "r²SCAN", "starting_structure": "a calculated one from the Alexandria database"}, "values": {"is_altermagnet": false, "largest_spin_moment_within_a_sphere_μB": 3.65}, "ground_state": {"method": "r²SCAN", "program": "dft", "energy_above_hull_meV_per_atom": 72, "magnetic_order": "antiferromagnetic"}, "notes_on_the_results": {"notes": ["It isn't an altermagnet, since a translation takes one spin's atoms to the other's, which makes the two spins' bands the same at every k-point. None of the orders that were searched is one."]}}